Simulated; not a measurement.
{"formula": "LaNiRhGaSn", "space_group": "P4/nmm", "property": "optical response and colour of a metal", "method": {"name": "r²SCAN", "program": "dft", "known_error": "In our tests on 21 metals, its reflectance near 633 nm missed the measured one by 4 percentage points in the median, but by 19 to 28 in copper, TiN and AuAl₂, and in an earlier test by 38 in VN."}, "notes": ["The spectrum is that of independent particles, without local fields or spin–orbit coupling. The free electrons' damping isn't calculated, but taken as 0.1 eV. The transitions between bands are smeared by 0.1 eV, and their lifetimes, which would smooth peaks and dips, are left out.", "A reflectance is a flat surface's at normal incidence, and the colour is that of its mirror reflection in daylight. They and ε are means over polarisations. The film is free-standing and has that mean ε, and the sunlight is AM1.5G. The sphere is far smaller than the wavelength, and a value for a range is a mean over photon energy.", "r²SCAN misplaces the f levels of La, so the transitions from or to them are unreliable.", "The lowest plasmon is taken as the first energy at which ε₁ rises through zero with an ε₂ under 2, or under 5 if that zero is sharp. The strongest peak of energy loss can lie far higher. Over 8 eV ε₁ often grazes zero, so the plasmon can be many eV wide, and another zero could have counted. Its energy hasn't been tested against measurement."], "values": {"unscreened_plasma_energy_of_free_electrons_eV": 3.85, "least_unscreened_plasma_energy_over_polarisations_eV": 3.07, "polarisation_of_plasmon_and_onset": "across c", "lowest_plasmon_eV": 13.2, "interband_onset_eV": null, "reflectance_percent": {"450 nm": 45, "550 nm": 53, "633 nm": 57, "650 nm": 57}, "permittivity_at_633_nm": {"ε1": -4.4, "ε2": 18}, "interband_ε2": {"0.5 eV": 63, "0.75 eV": 42, "1 eV": 21, "1.25 eV": 19, "1.5 eV": 18, "2 eV": 17, "3 eV": 9.5, "5 eV": 7.2}, "plasmonic_quality_−ε1/ε2_at_633_nm": 0.25, "colour_CIELAB": {"L*": 78, "a*": 2, "b*": 8, "C*": 8}, "sunlight_absorbed_by_an_opaque_piece_percent": 43, "daylight_through_a_10_nm_film_percent": 32, "width_of_hyperbolic_range_eV": 0.0, "absorption_of_a_small_sphere_in_water_um2_per_um3": {"400 to 700 nm": 21, "700 to 1350 nm": 6.9}, "mean_interband_ε2_from_800_to_2500_nm": 29}, "structure": {"origin_choice": 2, "cell": {"a": 4.471, "c": 9.919}, "sites": [["La", "2c", 0.25, 0.25, 0.2437], ["Ni", "2a", 0.75, 0.25, 0], ["Rh", "2c", 0.25, 0.25, 0.6074], ["Ga", "2b", 0.75, 0.25, 0.5], ["Sn", "2c", 0.25, 0.25, 0.8745]], "relaxed_in": "r²SCAN", "starting_structure": "a calculated one from the Open Quantum Materials Database"}, "ground_state": {"method": "r²SCAN", "program": "dft", "energy_above_hull_meV_per_atom": 51, "magnetic_order": "none"}, "notes_on_the_results": {"notes": ["The free electrons' plasma energy is 3.85 eV (4.2 across c and 3.1 along c). The plasmon is given for light polarised across c, where the crystal conducts best. That polarisation's ε₁ first rises through zero at 1.37 eV, but with an ε₂ of 19 that is too damped to count as a plasmon. The lowest zero that is sharp, or has little loss, is the plasmon at 13.20 eV.", "Up to 8 eV, the mean ε₂ of the transitions between bands has local peaks of 10 at 4.2 eV and 7.6 at 6.9 eV. For light polarised across c, the ε₂ of the transitions between bands is already over 1 at 0.3 eV, the lowest energy that is looked at, so no onset is given. A clear window, in which it stays under 1 just above the plasmon, is looked for only where the plasmon lies under 5 eV.", "Between 0.5 and 5 eV, a small sphere of it in water absorbs with its most prominent peak at 3.40 eV, where its cross-section for each volume is 38 μm² per μm³ and ε is 0.72 + 6.9i for the polarisation that absorbs most. By 5 eV that cross-section has risen further, to 62. The sphere's plasmon needs ε₁ near −3.5 and a small ε₂.", "From 2.59 eV to 2.86 eV, ε₁ is negative for one polarisation and positive for another, and that is the widest of several such stretches. But to count as hyperbolic it has to be larger in size than ε₂ in both, and no such range is 0.05 eV wide. Within that stretch it comes nearest at 2.72 eV, where ε is −1.5 + 11i across c and 0.36 + 9.6i along c."]}, "run_times": {"this_property": ["r²SCAN single point with independent-particle optics (10 atoms, 294 k-points, 147-point k-mesh for the optics, 180 bands, k·p interpolation between the k-points): 2.2 min on 4 vCPUs (Intel Xeon)."]}}